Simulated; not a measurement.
{"formula": "Sr2FeF7", "space_group": "P2_1/c", "property": "lattice thermal conductivity", "of": {"temperature_K": 600}, "method": {"name": "the phonons' Boltzmann equation with three-phonon, four-phonon and isotope scattering but none by spins, and wave-like tunnelling between branches, on forces from r²SCAN+U", "program": "The DFT code, phono3py 4.13 and FourPhonon 1.3, with our own scripts for the force constants", "known_error": "In our tests near 300 K, some in PBEsol, crystals that were too anharmonic for this method or had imaginary modes came out at 0.3 to 4 times the measured value."}, "notes": ["The crystal is taken as perfectly ordered, and any mixing of its elements on one kind of site, as in a solid solution, would usually lower the conductivity, and greatly if their masses differ widely.", "The forces are those of the antiferromagnetic state that was calculated, at 0 K. Heat that the spins carry is left out, and so is their scattering of phonons. That scattering would lower the lattice's part, above all where the spins are disordered. In our test at 300 K, MnF₂, MnO and MnTe, and NiO and Fe₂O₃ with a U, came out at 0.7 to 1.4 times their measured conductivities, but Cr₂O₃ at 3.4 times.", "An element's sites are numbered in the order in which the structure lists them.", "Wavevectors q are in the reciprocal axes of the conventional cell.", "The remaining notes are on the crystal's structure and ground state.", "In our tests on five chlorides and bromides, the gap in r²SCAN with a U was up to 1.5 eV too narrow. We have tested no fluoride, whose gap may be several eV too narrow.", "r²SCAN+U can choose the wrong magnetic order, or give one to a crystal that really has none."], "caution": "Some of these results are doubtful; see the notes after them.", "structure": {"cell": {"a": 5.387, "b": 12.084, "c": 8.142, "beta": 90.28}, "sites": [["Sr", "4e", 0.2369, 0.22, 0.4505], ["Sr", "4e", 0.2374, 0.5609, 0.3217], ["Fe", "4e", 0.2803, 0.6248, 0.7825], ["F", "4e", 0.0189, 0.7456, 0.3001], ["F", "4e", 0.0196, 0.6053, 0.594], ["F", "4e", 0.1945, 0.6316, 0.0155], ["F", "4e", 0.2113, 0.0358, 0.283], ["F", "4e", 0.3926, 0.074, 0.6275], ["F", "4e", 0.4833, 0.7337, 0.2927], ["F", "4e", 0.4872, 0.606, 0.5769]], "relaxed_in": "r²SCAN+U (U = 2.5 eV on Fe)", "starting_structure": "a guess, made by putting other elements into another crystal's structure, and relaxing or resizing it with learned potentials"}, "values": {"conductivity_W_per_m_K": null}, "ground_state": {"method": "r²SCAN+U", "program": "dft", "energy_above_hull_meV_per_atom": 10, "magnetic_order": "antiferromagnetic", "kind_of_order_is_decided_in_this_method": false}, "notes_on_the_results": {"notes": ["The conductivity isn't settled, since at 600 K the calculated widths of its phonons are on average 12.7% of their frequencies, and we trust this perturbation theory only up to 8%. The fitted force constants give no imaginary phonon.", "The solution itself came to 1.16 W/(m K), as a mean over directions. That and the figures below may be far off, and count as no values. In our tests, crystals that were too anharmonic mostly came out at 0.4 to 0.9 times their measured conductivities, but CuI at 4 times. The force constants were fitted to the forces in 70 randomly displaced supercells, with Born charges found by perturbation theory with PBEsol+U, on the crystal as relaxed in that, with a U of 3.5 eV on Fe.", "By direction, the solution came to 1.16 W/(m K) along a, 1.13 along b and 1.19 along c.", "The heat capacity is 3.01 MJ/(m³ K). In displacements as large as classical thermal motion's, the cubic forces are 26% of the harmonic ones. The strongest bonds set that figure, which says little of a loosely held atom. Over all the modes, most of which carry little heat, the phonons' widths are on average 12.7% of their frequencies. Four-phonon collisions make 17% of the scattering of those that carry the heat.", "Half of the heat is carried by phonons below 48 cm⁻¹, and nine tenths below 147, in a spectrum that reaches 506. Half is carried by free paths of over 7.1 nm, in modes that hold 0.39% of the heat capacity. Half is carried by phonons that are faster than 2.8 km/s, and half by those that live longer than 1.7 ps. These medians follow whichever modes still carry the heat, so more scattering can raise them.", "By frequency, in steps of 50 cm⁻¹ from zero, the shares of the heat are 54, 29, 7, 3, 2 and 1%, with 4% above 300. By branch, counted from the lowest at each wavevector, the first 6 carry 22, 28, 14, 5, 8 and 2%, and the other 114 together 21%.", "These are the 8 modes with the largest shares of the heat on this mesh of 105 wavevectors, each with its number of equivalent wavevectors, its frequency, speed and lifetime, and their joint share: branch 3 at q = (1/7, 0, 0), ×2, 42 cm⁻¹, 4.5 km/s, 3.9 ps, 4.8%; branch 2 at q = (0, 0, 1/5), ×2, 25 cm⁻¹, 3.1 km/s, 8.3 ps, 4.4%; branch 2 at q = (1/7, 0, 0), ×2, 27 cm⁻¹, 3.0 km/s, 6.7 ps, 3.8%; branch 5 at q = (0, 1/3, 1/5), ×4, 66 cm⁻¹, 4.5 km/s, 1.7 ps, 3.8%; branch 2 at q = (0, 1/3, 0), ×2, 28 cm⁻¹, 3.0 km/s, 5.9 ps, 3.7%; branch 1 at q = (0, 0, 1/5), ×2, 25 cm⁻¹, 3.0 km/s, 7.1 ps, 3.5%; branch 1 at q = (1/7, 0, 0), ×2, 27 cm⁻¹, 3.0 km/s, 6.3 ps, 3.4%; branch 1 at q = (0, 1/3, 0), ×2, 28 cm⁻¹, 2.9 km/s, 5.5 ps, 3.3%. The modes nearest Γ also stand for the longer waves that the mesh misses, so their shares, and those of the lowest frequencies, depend on the mesh. The four-phonon rates are sampled at random, so the lifetime and share of a mode that is scattered mostly that way can be far off.", "It would be 9% higher without four-phonon scattering, the same with one isotope of each element, and the same by relaxation times. Tunnelling between modes gives 61% of it, or 0.71 W/(m K), which is left out of the shares of the heat above. Our own correction for the longest sound waves, which phono3py's mesh samples poorly, gives 9% of the conductivity. In grains of 100 nm, whose walls scatter every phonon, it is 1.11 W/(m K), or 96% as much. That includes 0.71 W/(m K) of tunnelling, which was calculated again with the walls' scattering added to the modes' widths. Of the heat in those grains, tunnelling aside, half is carried below 50 cm⁻¹ and nine tenths below 161, and the lowest three branches carry 61%. With tunnelling, the conductivity within such a grain is 1.11 W/(m K) along a, 1.09 along b and 1.14 along c. Tunnelling isn't calculated again for the mean values without four-phonon scattering and with one isotope of each element, but is held at 0.71 W/(m K).", "By the fitted force constants, the lowest optical mode at Γ is 69 cm⁻¹, moving the atoms mostly along a, with 46% of its kinetic energy on Sr (44% on Sr2) and 45% on F (15% on F3); and the lowest mode of the waves that double the cell, at q = (0, 1/2, 0), is 41 cm⁻¹, moving the atoms mostly along a, with 49% of its kinetic energy on Sr (27% on Sr2 and 22% on Sr1), 36% on F and 15% on Fe. A mode can be low because its atoms are heavy, so these shares needn't show which atom is held most loosely.", "At 600 K its phonons are strongly damped. Heat then also shifts their frequencies, which is left out, and can change the value by a third or more.", "A separate calculation of its harmonic spectrum, by frozen waves, found no imaginary mode at its own wavevectors.", "The remaining notes are on the crystal's structure and ground state.", "The magnetic order is undecided, since the lowest states are too close to rank with confidence."]}, "run_times": {"this_property": ["Drawing of randomly displaced supercells: 7 s on 4 vCPUs (AMD EPYC).", "r²SCAN+U single point, 74 runs (spin-polarised): from 20 s (120 atoms, 2 k-points) to 3.7 min (200 atoms, 6 k-points) on 16 vCPUs (Intel Xeon), summing to 87 min.", "PBEsol+U single point, 2 runs (40 atoms, spin-polarised): 32 s (24 k-points) and 94 s (84 k-points) on 16 vCPUs (Intel Xeon).", "PBEsol+U relaxation (40 atoms, 24 k-points, spin-polarised, 5 steps): 44 s on 16 vCPUs (Intel Xeon).", "PBEsol+U single point with band energies, 2 runs (40 atoms, 84 k-points, spin-polarised): 1.9 min (bands at 76 k-points) and 2.1 min (bands at 57 k-points) on 16 vCPUs (Intel Xeon).", "PBEsol+U DFPT permittivity and Born charges with their ground state (40 atoms, 24 k-points, further k-points of its own for the field's response, spin-polarised): 2.9 min on 16 vCPUs (Intel Xeon).", "phono3py and FourPhonon, phonon Boltzmann transport with three-phonon scattering and randomly sampled four-phonon processes, after a fit of force constants to given forces (40 atoms, 105 three-phonon q-points): 19 min on 16 vCPUs (AMD EPYC).", "Together these used 31 vCPU-hours."]}}